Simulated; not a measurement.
{"formula": "Ca3GaGe3", "space_group": "Imm2", "property": "electric field gradients and quadrupole couplings", "method": {"name": "r²SCAN", "program": "dft", "known_error": "In our tests on 74 crystals, 83 quadrupole couplings of various elements lay typically 10% from the measured ones, and within 25% four times in five, though small ones can be far off."}, "notes": ["The gradients are for atoms at rest. Vzz is the tensor's principal value of largest size. A coupling is the size of eQVzz/h, for the isotope's tabulated quadrupole moment Q (Stone, IAEA, INDC(NDS)-0833, 2021). A site's number counts its element's sites in the structure's order."], "structure": {"cell": {"a": 4.045, "b": 4.518, "c": 18.257}, "sites": [["Ca", "2a", 0, 0, 0], ["Ca", "2a", 0, 0, 0.3664], ["Ca", "2b", 0, 0.5, 0.6803], ["Ga", "2b", 0, 0.5, 0.2513], ["Ge", "2a", 0, 0, 0.5329], ["Ge", "2a", 0, 0, 0.8289], ["Ge", "2b", 0, 0.5, 0.1165]], "relaxed_in": "r²SCAN", "starting_structure": "a calculated one from the Alexandria database"}, "values": {"sites": {"Ca1": {"Vzz_1e21_V_per_m2": -0.53, "asymmetry": 0.31, "isotope": "43Ca", "quadrupole_coupling_size_MHz": 0.525, "highest_NQR_line_MHz": 0.111}, "Ca2": {"Vzz_1e21_V_per_m2": -0.45, "asymmetry": 0.18, "isotope": "43Ca", "quadrupole_coupling_size_MHz": 0.446, "highest_NQR_line_MHz": 0.095}, "Ca3": {"Vzz_1e21_V_per_m2": -1.3, "asymmetry": 0.07, "isotope": "43Ca", "quadrupole_coupling_size_MHz": 1.28, "highest_NQR_line_MHz": 0.274}, "Ga": {"Vzz_1e21_V_per_m2": -1.83, "asymmetry": 0.47, "Vzz_axis": "along a", "isotope": "69Ga", "quadrupole_coupling_size_MHz": 7.58, "highest_NQR_line_MHz": 3.93}, "Ge1": {"Vzz_1e21_V_per_m2": -11.4, "asymmetry": 0.28, "isotope": "73Ge", "quadrupole_coupling_size_MHz": 54.0, "highest_NQR_line_MHz": 8.95}, "Ge2": {"Vzz_1e21_V_per_m2": -5.27, "asymmetry": 0.31, "isotope": "73Ge", "quadrupole_coupling_size_MHz": 25.0, "highest_NQR_line_MHz": 4.13}, "Ge3": {"Vzz_1e21_V_per_m2": -8.7, "asymmetry": 0.57, "isotope": "73Ge", "quadrupole_coupling_size_MHz": 41.2, "highest_NQR_line_MHz": 6.69}}}, "ground_state": {"method": "r²SCAN", "program": "dft", "energy_above_hull_meV_per_atom": 33, "magnetic_order": "none"}, "notes_on_the_results": {"notes": ["By Löwdin's projections, Ga's p orbital along the axis of Vzz holds 0.74 electrons, and the two across it 0.82 each on average. These counts move charge from anions to cations, so they compare only between sites with like neighbours, and to about 0.03 electron. In our tests an imbalance of under 0.2 electron followed the gradient poorly.", "At Ca1, Ca2, Ca3, Ge1, Ge2 and Ge3, a coarser mesh of k-points may change the gradient by up to a quarter, or by 0.04 × 10²¹ V/m² where it is small."]}, "run_times": {"this_property": ["r²SCAN single point with electric field gradients, 2 runs (7 atoms): 18 s (1,296 k-points) and 27 s (2,700 k-points) on 16 vCPUs (AMD EPYC).", "r²SCAN single point (7 atoms, 512 k-points): 42 s on 4 vCPUs (AMD EPYC).", "Together these used 15 vCPU-minutes."]}}